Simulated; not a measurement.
{"film": "amorphous In–Ga oxide (In:Ga = 1:1)", "defect": "one H in an oxygen vacancy", "method": "Plane-wave PAW DFT in VASP 6.6.1, with the potentials In_d, Ga_d_GW, Zn, O and H, at 450 eV, in a periodic amorphous cell of about 72 metal atoms, made self-consistent at the one k-point (¼, ¼, ¼). Each run begins with a rough one in PBEsol, which in a charged cell gives a BRMIX warning, as it starts from neutral atoms. Every run is a single point at a structure that r²SCAN relaxed in our DFT code, in a cell that a learned potential had quenched. A defect's structure is a minimum from a search about one site. It needn't be the lowest there, nor its charge the stable one. The cell has one defect for about 100 O, and a uniform background cancels any charge. Its O are matched to the perfect film's by the least movement, which also names any vacant site, and a distance from the defect is from the nearest of that site and its H. r²SCAN and LAK are meta-GGAs, and HSE06 is a screened hybrid. A shift is a core electron's binding energy, as XPS sees it, less its element's mean in the perfect cell. An initial-state shift has no hole, and is that of the depth of r²SCAN's 1s level, for the metals too. A shift with the hole comes from the cost in total energy of taking an electron from one atom's O 1s, In 3d, Ga 2p or Zn 2p shell and out of the cell, while the valence electrons relax, without spin, and the atoms and the other core electrons are held. That cost less the 1s level's depth is set against its mean over eight O, or two atoms of that metal, drawn at random from the perfect cell, and the difference is added to the initial-state shift. A defect's cell is aligned with the perfect one on the levels of the half of the atoms that lie furthest from the defect. The atoms described are any hydroxyl's O, the nearest metal to any H on metal and, where electrons are trapped, the nearby metal or pair of metals whose spheres gain most s electrons in r²SCAN. Beside an H, those must also match the metals that hold the electrons in our DFT code. If that leaves no O or no metal, the most changed one is added, which is that within 4 Å whose 1s level the defect moves most, up or down. In, Ga and Zn count as bonded to O within 2.65, 2.35 and 2.5 Å, and to H within 2.45, 2.2 and 2.25, and H to O within 1.3.", "film's_making": "The film is modelled by 8 cubic, periodic and stoichiometric cells of 180 atoms, with no surface and no hydrogen of their own. A learned potential cooled each from a melt, at 10 K/ps from 1,900 to 700 K, at no pressure. r²SCAN relaxed the cells to zero pressure, though a cube keeps a shear stress of about 1 GPa, and aged them: it put a vacancy (neutral, and +2) or a proton at each O, or a hydride beside each metal atom, relaxed, undid that and relaxed again, and kept any form that was over 0.04 eV lower with no O–O or metal–metal bond. A wider search can still find lower ones. A sputtered or ALD film isn't made so, and its structure may differ.", "known_errors": "An initial-state shift can have the wrong sign beside a defect: in our first 450 or so defects, r²SCAN's hole added 0.4 to 1.0 eV at a hydroxyl, and took 0.3 to 1.0 eV from a metal with trapped electrons, 0.2 ± 0.1 from a hydride's metal and 0.1 ± 0.2 from an O beside a vacancy. Beside a charged defect that was alone, with no free carriers, the shifts would be roughly 0.2 eV higher for each positive charge and lower for each negative one, which can be 100% of them, and that isn't added. The few drawn atoms leave the zero of the shifts with a hole unsure by about 0.04 eV, or 8% of a shift of 0.5 eV. In five defects' cells, a cutoff of 600 eV or four k-points moved r²SCAN's shifts by at most 0.01 eV, or 2% of their mean size. Between gases, such shifts were within about 5% of those of PySCF with all electrons, though each metal had only two or three gases. No larger cell was tried, and no second code has repeated a film.", "lab_check": "Against hydroxyls' measured O 1s shifts in eight crystalline hydroxides and oxyhydroxides, r²SCAN's were 14% (0.16 eV) off on average, mostly too small, which passes our bar of 25%. LAK's and HSE06's were 12% off. In amorphous InGaZnO₄, ZnGa₂O₄ and ZnAl₂O₄, seven separations of O 1s from a metal's line, less the same in that metal's own oxide, were 92% (0.23 eV) off in r²SCAN, which misses that bar, though the sources themselves scatter by 0.1 to 0.3 eV. The shifts of metal–metal bonds in GaSe and InSe had the right sign and were 33% too small, but are too few for a test. No shift at a vacancy or a hydride was checked.", "series": "XPS shifts: single H atoms in oxygen vacancies in amorphous In–Ga oxide (In:Ga = 1:1)", "cell": {"name": "cell 3, site 149", "atoms_with_no_defect": "In36 Ga36 O108", "side_Å": 13.2, "film's_density_g/cm³": 6.02}, "charge": "+1", "hydrogen_is": "H on metal", "metals_about_the_vacant_site_in_the_perfect_film": "InGa3", "atoms_within_4_Å_of_the_defect_or_described_below,_by_their_numbers_in_this_cell,_xyz_in_Å": "the vacant site: -0.32 -0.16 -0.05; H 179: 0.00 0.00 0.00; Ga 68: 0.64 -0.99 1.20; In 19: 0.07 1.19 -1.51; Ga 53: -0.73 -2.23 -1.36; O 143: -0.46 -0.84 -2.50; O 82: 0.49 -2.61 -0.01; O 107: -2.04 1.13 -1.53; O 121: 0.88 0.51 2.43; O 103: 1.53 2.17 -0.16; O 113: -0.82 -1.78 2.02; Ga 48: -2.39 1.53 0.20; Ga 69: 0.70 2.15 1.57; O 157: -1.09 2.23 1.25; O 160: 2.50 -1.04 0.82; O 120: -2.28 -2.52 -0.44; O 106: -3.31 0.09 0.94; In 31: -2.23 -0.57 2.86; O 122: 1.46 1.73 -2.94; O 126: 3.18 -0.09 -2.01; In 23: 3.53 1.28 -0.56; O 128: -0.33 3.37 -1.93; In 29: -2.23 0.14 -3.44; In 0: -1.47 -3.71 1.11; In 17: 2.55 -2.96 -0.27", "atoms": [{"line": "O 1s of atom 107", "is": "the most changed O within 4 Å", "neighbours_(and_how_many_O_each_metal_has)": "Ga at 1.81 Å (4 O), In at 2.11 Å (5 O), In at 2.16 Å (5 O)", "from_the_defect_Å": 2.61, "in_the_perfect_film": "Ga at 1.84 Å (4 O), In at 2.15 Å (5 O), In at 2.18 Å (6 O)", "moved_from_there_Å": 0.1, "initial-state_shift_in_r²SCAN_eV": 0.07, "of_which_the_change_from_the_perfect_film_eV": 0.36, "shift_with_the_hole_eV": {"r²SCAN": 0.0, "LAK": 0.02, "HSE06": 0.01}}, {"line": "Ga 2p of atom 68", "is": "the nearest metal to an H on metal", "neighbours": "O at 1.85, 1.90, 1.95 and 2.02 Å; H at 1.68 Å; nearest metal In at 3.11 Å", "from_the_defect_Å": 1.68, "in_the_perfect_film": "O at 1.86, 1.89, 1.90, 1.94 and 2.05 Å; nearest metal Ga at 3.00 Å", "moved_from_there_Å": 0.12, "initial-state_shift_in_r²SCAN_eV": 0.33, "of_which_the_change_from_the_perfect_film_eV": 0.35, "shift_with_the_hole_eV": {"r²SCAN": 0.16, "LAK": 0.18, "HSE06": 0.19}}], "other_atoms_within_4_Å": {"columns": "the atom (and its neighbours), its distance from the defect in Å, its initial-state shift in r²SCAN, and the change in that from the perfect film, in eV", "rows": ["In 19 (5 O and 1 H, was 6 O) 1.92 0.40 0.23", "Ga 53 (4 O, was 5 O) 2.48 0.24 0.13", "O 143 (In3Ga) 2.54 0.50 0.26", "O 82 (In2Ga2) 2.58 0.27 0.17", "O 121 (InGa2) 2.63 0.41 0.11", "O 103 (In3Ga) 2.66 0.84 0.09", "O 113 (In2Ga) 2.68 -0.09 0.10", "Ga 48 (4 O) 2.68 0.35 0.24", "Ga 69 (4 O) 2.75 0.22 0.06", "O 157 (InGa2) 2.78 0.02 0.16", "O 160 (InGa2) 2.83 0.33 0.12", "O 120 (In2Ga) 3.08 0.37 0.22", "O 106 (In3Ga) 3.16 0.36 -0.08", "In 31 (5 O) 3.50 0.31 -0.02", "O 122 (InGa2) 3.71 -0.06 -0.01", "O 126 (InGa2) 3.76 -0.07 0.01", "In 23 (5 O) 3.80 0.23 0.03", "O 128 (In3Ga) 3.89 -0.14 0.02", "In 29 (5 O) 3.90 0.34 0.10", "In 0 (6 O) 3.91 0.40 0.09", "In 17 (5 O) 3.92 -0.17 0.03"]}, "initial-state_shifts_in_r²SCAN_of_the_cell's_107_O": {"mean_change_from_the_perfect_film_of_the_13_within_4_Å_eV": 0.12, "greatest_eV": {"here": 0.84, "at_the_same_sites_in_the_perfect_film": 0.81}, "number_over_+0.8_eV": {"here": 2, "at_the_same_sites_in_the_perfect_film": 1}}, "rough_addition_to_the_shifts_beside_the_defect_if_it_were_alone,_with_no_background_or_free_carriers,_as_a_point_charge_in_the_film's_calculated_static_permittivity_eV": 0.2, "mean_seconds_for_one_hole_on_16_vCPUs,_with_the_last_two_starting_from_r²SCAN's_orbitals": {"the start in PBEsol": 442, "r²SCAN": 462, "LAK": 574, "HSE06": 3495}, "run_times": ["r²SCAN ground state, with core levels and field gradients, in VASP, 2 runs (180 atoms): 501 to 729 s each on 16 vCPUs (Intel Xeon).", "single points with a core hole in r²SCAN, then LAK, then HSE06, in VASP, 2 runs (180 atoms): 4,203 to 5,744 s each on 16 vCPUs (AMD EPYC).", "LAK ground state, with core levels and field gradients, in VASP (180 atoms): 870 s on 16 vCPUs (AMD EPYC).", "HSE06 ground state, with core levels and field gradients, in VASP (180 atoms): 4,883 s on 16 vCPUs (AMD EPYC)."]}